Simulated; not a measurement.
{"formula": "Fr2CaTe2", "space_group": "Ibam", "property": "relaxed structure and formation energy", "method": {"name": "r²SCAN+rVV10", "program": "dft", "known_error": "On compounds with a large volume per atom in our tests, it missed measured formation enthalpies by 0.06 eV per atom and volumes by 1.7% on average."}, "notes": ["The values with spin–orbit coupling rest on a further run, with no atom moved. All the others leave it out.", "The hull is built from a list of measured and predicted phases of these elements, in the same method. Most of those were relaxed by a learned potential and then loosely by DFT, which in a few left the potential's cell as it was.", "The formation energy is relative to bcc Fr (a calculated form, as the solid has never been made), fcc Ca and trigonal Te.", "Our list of phases has no other structure of this formula, so none was compared.", "Nearly all the compounds of Fr from which the hull is built are copies of like elements' compounds, so a missing competing phase is likelier than usual.", "Francium has no stable isotope, so this crystal is radioactive.", "The gap in r²SCAN+rVV10 is typically 20 to 30% too narrow, by our tests."], "values": {"formation_energy_eV_per_atom": -1.437, "energy_above_hull_meV_per_atom": 43, "band_gap_eV": 2.35, "gap_is_direct": false, "least_direct_gap_eV": 2.66, "density_g_per_cm3": 4.86, "volume_Å3_per_atom": 50.64, "magnetic_order": "none", "formation_energy_with_spin_orbit_eV_per_atom": -1.435, "band_gap_with_spin_orbit_eV": 2.27, "least_direct_gap_with_spin_orbit_eV": 2.54, "dimensions_of_bonding": 3, "is_polar": false, "nearest_neighbours_Å": {"Ca–Te": 3.04, "Fr–Te": 3.87}, "neighbours": {"Fr": "6 Te at 3.87 to 4.57 Å and 2 Ca at 4.16 Å [FrTe₆ octahedron, uneven bonds, angles 65 to 105°]", "Ca": "4 Te at 3.04 Å [CaTe₄ tetrahedron, angles 101 to 114°]", "Te": "2 Ca at 3.04 Å (79° apart) and 6 Fr at 3.87 to 4.57 Å"}, "shortest_distances_of_other_pairs_Å": {"Ca–Ca": 3.87}, "lowest_mixture_of_other_formulas": [{"formula": "Fr6CaTe4", "space_group": "P6_3mc", "share_of_atoms": 0.733, "formation_energy_eV_per_atom": -1.316, "structure_is_by_analogy": true}, {"formula": "CaTe", "space_group": "Fm-3m", "share_of_atoms": 0.267, "formation_energy_eV_per_atom": -1.927, "structure_is_from": "the Materials Project"}], "energy_above_that_mixture_meV_per_atom": 43}, "structure": {"cell": {"a": 8.36, "b": 15.669, "c": 7.733}, "sites": [["Fr", "8j", 0.1583, 0.3517, 0], ["Ca", "4a", 0, 0, 0.25], ["Te", "8j", 0.1995, 0.1055, 0]], "relaxed_in": "r²SCAN+rVV10", "before_relaxation": {"source": "a guess, made by putting other elements into another crystal's structure, with its cell estimated from like compounds, by learned potentials and a fit to DFT's volumes", "space_group": "Ibam", "cell": {"a": 8.574, "b": 15.566, "c": 7.849}, "sites": [["Fr", "8j", 0.1573, 0.3528, 0], ["Ca", "4a", 0, 0, 0.25], ["Te", "8j", 0.2028, 0.105, 0]]}}, "notes_on_the_results": {"notes": ["DFT reaches this structure both by itself and after a learned potential has taken the relaxation's first steps. No distortion of lower symmetry was looked for, except any that an order of spins or orbitals brings, so the crystal may be unstable against one.", "Through its 4 Te, Ca shares edges with 2 Ca. That count leaves out Fr.", "The relaxed crystal is itself among the listed phases, one built by analogy with a form of Cs₂CaTe₂.", "No moments survive from a start with parallel spins.", "The band gap is indirect, from the zone-boundary point k = (0, 1, 0) to Γ. The least direct gap lies at Γ. Here k is in the reciprocal axes of the conventional cell."]}, "run_times": {"relaxation_and_ground_state": ["The learned potential PET-MAD, first guess at the structure, which DFT may not use (10 atoms): 16 s on 4 vCPUs (Intel Xeon).", "r²SCAN+rVV10 single point, 3 runs (10 atoms, 16 k-points): from 43 s to 1.8 min (spin-polarised) on 4 vCPUs (Intel Xeon), summing to 4.2 min.", "r²SCAN+rVV10 relaxation, 2 runs (10 atoms, 16 k-points): 1.8 min (3 steps) and 3.9 min (8 steps) on 4 vCPUs (Intel Xeon).", "r²SCAN+rVV10 relaxation (10 atoms, 75 k-points, 2 steps): 39 s on 16 vCPUs (Intel Xeon).", "r²SCAN+rVV10 single point with band energies (10 atoms, 16 k-points, bands at 47 k-points): 24 s on 16 vCPUs (Intel Xeon).", "r²SCAN+rVV10 single point with band energies (10 atoms, 16 k-points, bands at 8 k-points): 46 s on 4 vCPUs (Intel Xeon).", "r²SCAN+rVV10+SOC single point with band energies (10 atoms, 16 k-points, bands at 9 k-points): 1.9 min on 16 vCPUs (Intel Xeon).", "Together these used 90 vCPU-minutes."]}}